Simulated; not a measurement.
{"formula": "CsAcO2", "space_group": "R-3m", "property": "refractive index and optical absorption", "method": {"name": "r²SCAN by independent particles, moved to HSE06's gap, without excitons, local fields, phonons or spin–orbit coupling", "program": "dft", "known_error": "In our tests on 54 crystals with direct gaps over 1.2 eV, it missed the refractive index measured below the gap by 3% on average, while Abbe numbers were about a quarter too high, and absorption near the edge was often only half the measured."}, "notes": ["The onsets share the error of HSE06's gap. In our tests on 150 semiconductors to which it gave 1 to 4 eV, HSE06 missed the measured gap by 0.3 eV on average, and was up to about 1 eV too narrow in ionic ones.", "Coordinates of k are in the reciprocal axes of the conventional cell.", "The remaining notes are on the crystal's structure and ground state.", "The gap in r²SCAN is typically 20 to 30% too narrow, by our tests.", "With spin–orbit coupling a gap in r²SCAN is usually too narrow, so it needn't be nearer the real one than the gap without."], "caution": "Some of these results are doubtful; see the notes after them.", "structure": {"cell": {"a": 3.902, "c": 20.851}, "sites": [["Cs", "3a", 0, 0, 0], ["Ac", "3b", 0, 0, 0.5], ["O", "6c", 0, 0, 0.225]], "relaxed_in": "r²SCAN", "starting_structure": "a calculated one from the Open Quantum Materials Database"}, "values": {"refractive_index_at_long_wavelengths": 1.88, "electronic_permittivity": 3.55, "refractive_index_at_589_nm": 1.92, "refractive_index_at_589_nm_by_polarisation": {"across c": 1.94, "along c": 1.89}, "birefringence_at_long_wavelengths": 0.045, "birefringence_at_589_nm": 0.05, "abbe_number": 35, "onset_of_direct_absorption_at_1_per_μm_eV": 4.08, "onset_above_band_gap_eV": 0.32, "onset_of_direct_absorption_at_10_per_μm_eV": 5.32, "direct_absorption_at_589_nm_per_μm": 0, "efficiency_of_an_ideal_solar_cell_0.5_μm_thick_by_direct_absorption_percent": 0.0}, "ground_state": {"method": "r²SCAN", "program": "dft", "energy_above_hull_meV_per_atom": 0, "magnetic_order": "none"}, "notes_on_the_results": {"notes": ["Every transition is moved up by 0.92 eV, which makes the least direct gap 3.76 eV, as in HSE06. That is also its band gap.", "The transition across r²SCAN's least direct gap, at the zone-boundary point k = (0, 0.5, 1), is weak: its Kane energy 2|p|²/m is 0.01 eV, as a mean over polarisations (0.01 across c and 0.00 along c). The first transition at that point whose mean Kane energy is 1 eV or more lies 2.96 eV higher.", "Direct absorption that is under 1 per μm, but can still matter in a thick piece, begins at the least direct gap of 3.76 eV.", "Some polarisation reaches 1 per μm at 4.00 eV, and at 4.23 eV all of them do, a spread of 0.23 eV. By axis, it is first reached at 4.00 eV across c and 4.23 eV along c.", "Up to 11 eV, the mean ε₂, smoothed by 0.1 eV, has peaks of 2.8 at 6.5 eV, 3.1 at 7.2 eV, 4.9 at 8.2 eV and 3.1 at 10.4 eV.", "Spin–orbit coupling, which is left out, narrows the least direct gap by 0.21 eV, and may move the onsets by as much."]}, "run_times": {"this_property": ["HSE06 single point with band energies (4 atoms, 108 k-points, bands at 1 k-point): 11 s on 16 vCPUs (Intel Xeon).", "r²SCAN single point with independent-particle optics, 2 runs (4 atoms, 196 k-points): 7 s (1 k-point for the optics, 21 empty bands) and 3.7 min (30 empty bands, k·p interpolation between the k-points) on 4 vCPUs (Intel Xeon).", "Together these used 18 vCPU-minutes."]}}